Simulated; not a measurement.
{"formula": "Ta4Nb3", "space_group": "R-3m", "property": "Bader charges", "method": {"name": "r²SCAN, with Bader's analysis of the density", "program": "our DFT code", "known_error": "In our tests on over 100 crystals, our DFT code's and VASP's mean charges of an element differed by 0.01 e in the median, and by about 0.3 e at most, in perchlorates, where our DFT code's match a calculation with all the electrons."}, "notes": ["Sites are numbered by element in the order of the structure's list, and are given only where an element's atoms differ by 0.05 e or more.", "A Bader charge is not an oxidation state: in a salt it's usually smaller, and in an alloy it also counts how the atoms share the space.", "Our own script averages the atoms' charges, and gives any maximum of the density on a bond between two like atoms of a non-metal or metalloid to those atoms.", "Electrons between the atoms, as in an electride, count as an atom's unless the density has a maximum there.", "The values leave out spin–orbit coupling."], "values": {"mean_charges_e": {"Ta": -0.12, "Nb": 0.17}, "charges_of_unlike_sites_e": {"Ta1": -0.09, "Ta2": -0.16}, "mean_basin_volumes_Å3": {"Ta": 18.8, "Nb": 17.1}}, "structure": {"cell": {"a": 4.67, "c": 20.072}, "sites": [["Ta", "6c", 0, 0, 0.2872], ["Ta", "6c", 0, 0, 0.4288], ["Nb", "3a", 0, 0, 0], ["Nb", "6c", 0, 0, 0.1432]], "relaxed_in": "r²SCAN", "starting_structure": "a calculated one from the Alexandria database"}, "ground_state": {"method": "r²SCAN", "program": "our DFT code", "energy_above_hull_meV_per_atom": 11, "magnetic_order": "none"}, "run_times": {"this_property": ["Our DFT code, r²SCAN single point with Bader charges (7 atoms, 864 k-points): 35 s on 4 vCPUs (AMD EPYC)."]}}